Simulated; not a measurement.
{"reaction": "SiEt(NMe2)3 → SiEt(NMe2)2 + NMe2", "what": "Loss of NMe2 from tris(dimethylamino)(ethyl)silane as a radical, in the gas", "ligands": {"Et": "ethyl", "NMe2": "dimethylamido"}, "about": "Each species is calculated as one uncharged molecule in vacuum, in its lowest form found, whatever its form in a real solid, liquid or vapour. Molecules are chosen to fill series, and some have never been made.", "series": ["Loss of NMe2 from MEt(NMe2)3 as a radical, in the gas", "Loss of X from SiEtX3 as a radical, in the gas", "Loss of NMe2 from Si(NMe2)3Z as a radical, in the gas"], "method": {"program": "The DFT code, in Gaussian basis sets, with all electrons and scalar relativity (X2C).", "structures": "Shapes, conformers and spins were searched with the learned potential OrbMol-v2. The lowest few of each spin were then relaxed in PBE0-D3(BJ), which also gave the harmonic vibrations. That used x2c-TZVPPall on C and H, and the energies' basis on other atoms.", "energies": "Single points on those structures, each with a search for lower electronic states, in x2c-TZVPPall (quadruple zeta from K on) with added diffuse functions, and with no counterpoise correction. Open shells are unrestricted, and so is a singlet where that lowers it. Each species has the spin that is lowest in ωB97M-V, which is the main method. ωB97M(2) is a double hybrid.", "CCSD(T)": "On restricted Hartree–Fock orbitals, in x2c-TZVPPall, plus MP2's change on going to x2c-QZVPPall with added diffuse functions. Hf to Hg instead have cc-pwCVTZ-PP and cc-pwCVQZ-PP, with core potentials. The valence is correlated, with any shells just under it, and the rest is frozen. It isn't extrapolated to a complete basis.", "thermal_terms": "An ideal gas at 1 bar, of rigid rotors with PBE0-D3(BJ)'s unscaled harmonic vibrations. The entropy of modes under about 100 cm⁻¹ is damped by Grimme's formula. Only one conformer counts, so entropies and free energies of floppy molecules are rough. All the methods share these terms, and the spin–orbit shift.", "charges_and_bond_orders": "Intrinsic charges and spin populations come from the DFT code's own form of intrinsic atomic orbitals, and bond orders are Wiberg–Mayer indices in similar orbitals.", "spin_orbit_coupling": "Only degenerate radicals' first-order lowering is counted, from their PBE0 orbitals, or for a free atom from the DFT code's built-in PBE atom."}, "check_against_measurements": "This reaction counts as unchecked, as the check had too few cases like it. On 36 measured main-group bond enthalpies (nearly all to H, halogens or alkyls, and none of them to Ga or In), ωB97M-V is off by a mean of 10 kJ/mol (3.1%), and passes the marks that were set beforehand.", "check_of_the_search": "Of 139 random reactions that were searched again, with 2.5 times the effort and other random starts, 0 of 263 species and 2 of 32 saddles came out over 4 kJ/mol lower. The largest fall in a barrier was 41 kJ/mol (13%). The reaction enthalpies moved by a mean of 0.1 kJ/mol (0.04%). That leaves out 1 whose repeat hadn't ended.", "products_less_reactants": {"enthalpy_at_298_K_kJ_per_mol": {"ωB97M-V": 413.9, "PBE0-D3(BJ)": 383.0, "r²SCAN-D4": 366.7, "ωB97M(2)": 413.0, "CCSD(T)": 409.1}, "agreement": "The 5 values agree on its sign. They span 47 kJ/mol, or 11% of ωB97M-V's.", "its_parts_kJ_per_mol": {"ωB97M-V electronic energy": 428.3, "spin–orbit shift": 0.0, "PBE0-D3(BJ) zero-point energy": -17.6, "heating to 298 K": 3.2}, "PBE0-D3(BJ)_entropy_at_298_K_J_per_mol_K": 204, "ωB97M-V_Gibbs_energy_at_1_bar_kJ_per_mol": {"298 K": 353, "500 K": 311, "700 K": 270}, "D3(BJ)_dispersion's_part_of_PBE0's_value_kJ_per_mol": 22.8}, "the_broken_bond_in_PBE0-D3(BJ)": {"ligand": "NMe2", "distances_Å": {"Si–N": 1.728}, "bond_order": 0.82, "relaxed_force_constant_N_per_m": 387, "ligand's_intrinsic_charge_e": -0.37, "ligand's_Bader_charge_e": -0.79, "electronic_energy_to_part_the_unrelaxed_fragments_kJ_per_mol": 401, "their_relaxation_afterwards_kJ_per_mol": {"the rest": -3, "the ligand": -1}}, "ceilings_on_the_rate": {"method": "A rough ceiling, as no path was searched: the equilibrium constant, times the rate at which the two products would rejoin if every collision of hard spheres 5 Å across did so, and at most kT/h. A barrier to rejoining, a change of spin or the need to line up makes the real rate lower, perhaps by powers of ten. It's the forward rate alone, in the high-pressure limit, so a small molecule at a reactor's pressure can be far slower, and a surface far faster. The rates aren't checked against measurements, and an error of 10 kJ/mol changes one 8-fold at 300 °C. The methods share their entropies, whose error can be tenfold too, and isn't in the spread.", "200 °C": {"log10_of_the_rate_per_s": {"ωB97M-V": -25.2, "PBE0-D3(BJ)": -21.7, "r²SCAN-D4": -19.9, "ωB97M(2)": -25.1, "CCSD(T)": -24.6}, "spread_across_methods_in_powers_of_ten": 5.2, "in_ωB97M-V": {"set_by": "the products' parting", "ΔH_kJ_per_mol": 413, "log10_of_the_prefactor_of_exp(−ΔH/RT)_per_s": 20.4}}, "300 °C": {"log10_of_the_rate_per_s": {"ωB97M-V": -17.2, "PBE0-D3(BJ)": -14.4, "r²SCAN-D4": -12.9, "ωB97M(2)": -17.1, "CCSD(T)": -16.8}, "spread_across_methods_in_powers_of_ten": 4.3, "in_ωB97M-V": {"set_by": "the products' parting", "ΔH_kJ_per_mol": 412, "log10_of_the_prefactor_of_exp(−ΔH/RT)_per_s": 20.3}}, "400 °C": {"log10_of_the_rate_per_s": {"ωB97M-V": -11.7, "PBE0-D3(BJ)": -9.3, "r²SCAN-D4": -8.0, "ωB97M(2)": -11.6, "CCSD(T)": -11.3}, "spread_across_methods_in_powers_of_ten": 3.7, "in_ωB97M-V": {"set_by": "the products' parting", "ΔH_kJ_per_mol": 411, "log10_of_the_prefactor_of_exp(−ΔH/RT)_per_s": 20.2}}}, "species": [{"species": "SiEt(NMe2)3", "name": "tris(dimethylamino)(ethyl)silane", "formula": "C8H23N3Si", "spin": "singlet", "starts_relaxed": {"by the learned potential": 32, "by DFT, until clearly higher": 2}, "in_PBE0-D3(BJ)": {"bonds_to_the_centre": [{"ligand": "Et", "count": 1, "distances_Å": {"Si–C": 1.876}, "bond_order": 0.82, "relaxed_force_constant_N_per_m": 277, "ligand's_intrinsic_charge_e": -0.3}, {"ligand": "NMe2", "count": 3, "distances_Å": {"Si–N": 1.727}, "bond_order": 0.82, "relaxed_force_constant_N_per_m": 386, "ligand's_intrinsic_charge_e": -0.37}], "angles_degrees": {"C–Si–N": [108, 114], "N–Si–N": [105, 117]}, "centre's_charge_e": {"intrinsic": 1.41, "Bader": 3.07}, "dipole_moment_D": 0.34, "highest_filled_level_eV": -5.72, "orbital_gap_eV": 5.47, "zero_point_energy_kJ_per_mol": 827.1, "entropy_at_298_K_J_per_mol_K": 554, "strongest_harmonic_infrared_bands_[cm⁻¹,km/mol]": [[1021, 402], [1326, 204], [2971, 240], [2977, 375], [3010, 334]], "atoms_Å": "Si 0.000 0.000 0.000; C -2.827 0.136 -0.222; C -1.617 -0.687 -0.658; H -3.764 -0.298 -0.578; H -2.886 0.198 0.867; H -2.774 1.160 -0.597; H -1.603 -0.792 -1.747; H -1.705 -1.706 -0.266; C 2.571 -0.975 0.189; N 1.229 -1.177 -0.297; C 1.166 -2.149 -1.356; H 3.248 -0.605 -0.595; H 2.576 -0.253 1.007; H 2.995 -1.913 0.570; H 0.140 -2.306 -1.685; H 1.556 -3.118 -1.018; H 1.759 -1.852 -2.234; C 1.303 2.427 -0.229; N 0.231 1.573 -0.677; C -0.257 1.950 -1.978; H 1.653 2.118 0.756; H 0.970 3.470 -0.154; H 2.163 2.408 -0.915; H -1.075 1.303 -2.292; H -0.635 2.980 -1.969; H 0.526 1.899 -2.749; C 0.253 -0.825 2.638; N 0.016 0.247 1.706; C -0.538 1.417 2.338; H 0.651 -1.697 2.121; H 0.976 -0.526 3.410; H -0.668 -1.126 3.158; H -0.752 2.187 1.598; H -1.473 1.189 2.870; H 0.159 1.836 3.077"}}, {"species": "SiEt(NMe2)2", "name": "bis(dimethylamido)(ethyl)silicon", "formula": "C6H17N2Si", "spin": "doublet", "⟨S²⟩_in_ωB97M-V": 0.752, "starts_relaxed": {"by the learned potential": 32, "by DFT, until clearly higher": 3}, "in_PBE0-D3(BJ)": {"bonds_to_the_centre": [{"ligand": "Et", "count": 1, "distances_Å": {"Si–C": 1.894}, "bond_order": 0.87, "relaxed_force_constant_N_per_m": 242, "ligand's_intrinsic_charge_e": -0.28}, {"ligand": "NMe2", "count": 2, "distances_Å": {"Si–N": 1.73}, "bond_order": 0.93, "relaxed_force_constant_N_per_m": 392, "ligand's_intrinsic_charge_e": -0.31}], "angles_degrees": {"C–Si–N": [108, 113], "N–Si–N": [106]}, "centre's_charge_e": {"intrinsic": 0.94, "Bader": 2.22}, "centre's_intrinsic_spin_population": 0.73, "dipole_moment_D": 0.96, "highest_filled_level_eV": -4.6, "orbital_gap_eV": 3.33, "zero_point_energy_kJ_per_mol": 606.8, "entropy_at_298_K_J_per_mol_K": 479, "strongest_harmonic_infrared_bands_[cm⁻¹,km/mol]": [[1016, 214], [1321, 104], [2979, 245], [2989, 180], [3011, 105]], "atoms_Å": "Si 0.000 0.000 0.000; C -0.595 2.815 -0.076; C 0.525 1.810 0.185; H -1.445 2.635 0.586; H -0.261 3.843 0.091; H -0.965 2.751 -1.101; H 0.885 1.909 1.215; H 1.396 2.011 -0.447; C -1.159 -1.482 -2.024; N -0.506 -0.255 -1.635; C 0.026 0.472 -2.758; H -2.029 -1.276 -2.660; H -1.503 -2.025 -1.144; H -0.485 -2.140 -2.589; H 0.751 -0.124 -3.329; H -0.778 0.758 -3.449; H 0.524 1.384 -2.433; C -1.164 -0.963 2.322; N -1.344 -0.429 0.996; C -2.724 -0.186 0.656; H -1.541 -0.278 3.094; H -1.694 -1.918 2.444; H -0.105 -1.144 2.516; H -2.801 0.219 -0.353; H -3.190 0.530 1.346; H -3.316 -1.111 0.697"}}, {"species": "NMe2", "name": "dimethylaminyl radical", "formula": "C2H6N", "smiles": "C[N]C", "spin": "doublet", "⟨S²⟩_in_ωB97M-V": 0.754}], "run_times": ["search over shapes, conformers and spins, with the learned potential OrbMol-v2, 3 runs (9 to 35 atoms): 11 to 197 s each on 4 vCPUs (AMD EPYC).", "PBE0-D3(BJ) relaxations and vibrations, in the DFT code (35 atoms): 257 s on 16 vCPUs (Intel Xeon).", "single points in four functionals, with PBE0's charges and bond orders, in the DFT code (35 atoms): 159 s on 16 vCPUs (AMD EPYC).", "PBE0-D3(BJ) relaxations and vibrations, in the DFT code (26 atoms): 290 s on 8 vCPUs (AMD EPYC).", "single points in four functionals, with PBE0's charges and bond orders, in the DFT code (26 atoms): 141 s on 8 vCPUs (AMD EPYC).", "PBE0-D3(BJ) relaxations and vibrations, in the DFT code (9 atoms): 16 s on 4 vCPUs (AMD EPYC).", "single points in four functionals, with PBE0's charges and bond orders, in the DFT code (9 atoms): 31 s on 4 vCPUs (AMD EPYC).", "CCSD(T) in a triple-zeta basis, and MP2 in a quadruple-zeta one, in the DFT code, 2 runs (26 to 35 atoms): 44 to 83 s each on one H200.", "CCSD(T) in a triple-zeta basis, and MP2 in a quadruple-zeta one, in the DFT code (9 atoms): 28 s on 8 vCPUs (AMD EPYC).", "PBE0-D3(BJ) single points of the two unrelaxed fragments, in the DFT code (26 atoms): 14 s on 8 vCPUs (AMD EPYC)."]}